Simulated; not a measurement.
{"formula": "BaIrAgGe", "space_group": "P4/nmm", "property": "plasma frequency and Fermi velocity", "method": {"name": "r²SCAN", "program": "The DFT code and BoltzTraP2 26.3.1", "known_error": "In our tests on 28 metals, its plasma frequencies missed the measured ones by 13% in the median and were mostly too high, most of all in the magnets Fe and FeSn, at 1.7 and 2.6 times the measured."}, "notes": ["BoltzTraP2 interpolated the bands from 270 irreducible k-points. The sums over the Fermi surface are at 300 K, without spin–orbit coupling. The plasma frequency is Drude's, unscreened. All electrons are taken to have one mean free path λ, which isn't calculated. Correlations that make electrons heavier are left out."], "values": {"plasma_frequency_eV": 3.5, "rms_fermi_velocity_1e5_m_per_s": 5.16, "resistivity_times_mean_free_path_1e-16_ohm_m2": 23.5, "lowest_plasma_frequency_eV": 2.37, "highest_plasma_frequency_eV": 3.94, "resistivity_times_mean_free_path_along_best_axis_1e-16_ohm_m2": 20.0, "resistivity_times_mean_free_path_along_worst_axis_1e-16_ohm_m2": 36.1}, "structure": {"origin_choice": 2, "cell": {"a": 4.131, "c": 11.667}, "sites": [["Ba", "2c", 0.25, 0.25, 0.2563], ["Ir", "2a", 0.75, 0.25, 0], ["Ag", "2b", 0.75, 0.25, 0.5], ["Ge", "2c", 0.25, 0.25, 0.887]], "relaxed_in": "r²SCAN", "starting_structure": "a calculated one from the Alexandria database"}, "ground_state": {"method": "r²SCAN", "program": "dft", "energy_above_hull_meV_per_atom": 63, "magnetic_order": "none"}, "notes_on_the_results": {"notes": ["The plasma frequency is 3.94 eV in the ab plane and 2.37 along c, with a root mean square of 3.50. On their own k-mesh, these sums have 0.44 states per eV and atom at the Fermi level.", "The resistivity times λ is 20.0 × 10⁻¹⁶ Ω m² in the ab plane and 36.1 along c, with a harmonic mean of 23.5."]}, "run_times": {"this_property": ["r²SCAN single point with band energies, 2 runs (8 atoms, 256 k-points): 33 s (bands at 50 k-points) and 47 s (bands at 105 k-points) on 4 vCPUs (Intel Xeon).", "r²SCAN single point with band energies, 3 runs (8 atoms, 256 k-points): from 10 s (bands at 270 k-points) to 20 s (bands at 320 k-points) on 16 vCPUs (Intel Xeon), summing to 43 s.", "BoltzTraP2, band interpolation and Boltzmann transport, 3 runs (8 atoms): from 6 s (7 bands, 50 irreducible k-points) to 7 s (6 bands, 105 irreducible k-points) on 4 vCPUs (AMD EPYC), summing to 19 s.", "Together these used 18 vCPU-minutes."]}}